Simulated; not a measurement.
{"material": "TiSi", "structure_type": "FeB type", "space_group": "Pnma (62)", "method": "Plane-wave PAW DFT, on a perfect, fully ordered crystal. r²SCAN, PBEsol and RPBE each relaxed it at 0 K within its space group, and searched its primitive cell for a lower electronic or magnetic state. Each keeps its own lattice. The main method is r²SCAN, whose lattice and moments any further method takes, with no such search. Spin–orbit coupling is left out unless it's named. The linearised Boltzmann equation was solved with harmonic phonons and their couplings from density-functional perturbation theory. It leaves out thermal expansion, anharmonicity, defects, and scattering by other electrons or by spins. A mean resistivity is that of the mean conductivity. A mean free path is the Fermi surface's ρλ over the resistivity, unless it's weighted by the current.", "lab_check": "This method missed its lab check. At room temperature the main method differed from the measured phonon-limited resistivities of 10 compounds by a factor of 1.6 on average (7 too low). Studies of one compound can differ by 70%. It differed from 16 less certain values, most of which include defects' resistance, by a factor of 1.9 on average (15 too low).", "conventional_cell_by_method": {"r²SCAN": {"a_A": 6.5063, "b_A": 3.6314, "c_A": 4.9895}, "PBEsol": {"a_A": 6.4564, "b_A": 3.6188, "c_A": 4.9647}, "RPBE": {"a_A": 6.5873, "b_A": 3.6691, "c_A": 5.0418}}, "primitive_cell_in_r²SCAN": {"vectors_A": [[6.5063, 0.0, 0.0], [0.0, 3.6314, 0.0], [0.0, 0.0, 4.9895]], "fractional_sites": [["Ti", 0.6759, 0.25, 0.3717], ["Ti", 0.3241, 0.75, 0.6283], ["Ti", 0.8241, 0.75, 0.8717], ["Ti", 0.1759, 0.25, 0.1283], ["Si", 0.544, 0.25, 0.8553], ["Si", 0.456, 0.75, 0.1447], ["Si", 0.956, 0.75, 0.3553], ["Si", 0.044, 0.25, 0.6447]]}, "by_method": {"r²SCAN": {"resistivity_uohm_cm": {"295 K": {"along a": 20.9, "along b": 20.2, "along c": 20.3, "mean": 20.5}, "373 K": {"along a": 28.2, "along b": 27.1, "along c": 27.3, "mean": 27.5}, "673 K": {"along a": 55.0, "along b": 53.1, "along c": 53.0, "mean": 53.7}}, "at_295_K": {"mean_free_path_nm": {"along a": 15.4, "along b": 14.7, "along c": 15.7}, "current_weighted_mean_free_path_nm": {"along a": 16.3, "along b": 15.5, "along c": 16.7}}, "on_the_0_K_Fermi_surface": {"electron_phonon_coupling": 0.12, "transport_coupling": {"along a": 0.12, "along b": 0.124, "along c": 0.119}, "log_mean_phonon_meV": 30.1, "squared_plasma_energy_eV2": {"along a": 5.83, "along b": 6.24, "along c": 6.03}}}, "PBEsol": {"resistivity_uohm_cm": {"295 K": {"along a": 19.4, "along b": 19.6, "along c": 18.7, "mean": 19.2}, "373 K": {"along a": 26.2, "along b": 26.4, "along c": 25.1, "mean": 25.9}, "673 K": {"along a": 51.3, "along b": 52.2, "along c": 49.4, "mean": 50.9}}, "at_295_K": {"mean_free_path_nm": {"along a": 15.8, "along b": 14.7, "along c": 16.0}, "current_weighted_mean_free_path_nm": {"along a": 16.7, "along b": 15.7, "along c": 17.1}}, "on_the_0_K_Fermi_surface": {"electron_phonon_coupling": 0.114, "transport_coupling": {"along a": 0.113, "along b": 0.117, "along c": 0.112}, "log_mean_phonon_meV": 30.0, "squared_plasma_energy_eV2": {"along a": 5.89, "along b": 6.09, "along c": 6.14}}}, "RPBE": {"resistivity_uohm_cm": {"295 K": {"along a": 22.6, "along b": 22.4, "along c": 21.9, "mean": 22.3}, "373 K": {"along a": 30.2, "along b": 30.0, "along c": 29.2, "mean": 29.8}, "673 K": {"along a": 59.0, "along b": 58.8, "along c": 56.7, "mean": 58.1}}, "at_295_K": {"mean_free_path_nm": {"along a": 14.1, "along b": 13.4, "along c": 14.4}, "current_weighted_mean_free_path_nm": {"along a": 15.0, "along b": 14.2, "along c": 15.3}}, "on_the_0_K_Fermi_surface": {"electron_phonon_coupling": 0.117, "transport_coupling": {"along a": 0.117, "along b": 0.121, "along c": 0.116}, "log_mean_phonon_meV": 28.5, "squared_plasma_energy_eV2": {"along a": 5.35, "along b": 5.59, "along c": 5.5}}}}, "mean_resistivity_at_295_K": {"range_across_methods_as_percent_of_their_mean": 15.0, "over_copper's_in_the_same_functional": {"r²SCAN": 12.3, "PBEsol": 11.9, "RPBE": 12.0}}, "convergence_in_r²SCAN_at_295_K": {"meshes": {"electrons": [10, 16, 12], "phonons": [2, 4, 3], "scattering": [12, 16, 12]}, "compared_with": "only a scattering mesh of half the divisions", "largest_change_of_the_resistivity_along_an_axis_percent": -1.0}, "run_times": ["r²SCAN relaxation of the crystal, with a search for lower electronic states, in the DFT code (8 atoms): 113 s on 16 vCPUs (AMD EPYC).", "PBEsol relaxation of the crystal, with a search for lower electronic states, in the DFT code (8 atoms): 37 s on 32 vCPUs (AMD EPYC).", "RPBE relaxation of the crystal, with a search for lower electronic states, in the DFT code (8 atoms): 36 s on 32 vCPUs (AMD EPYC).", "r²SCAN phonons and phonon-limited resistivity, in the DFT code, 2 runs (8 atoms): 2,056 to 3,479 s each on 32 vCPUs (AMD EPYC).", "PBEsol phonons and phonon-limited resistivity, in the DFT code, 2 runs (8 atoms): 1,014 to 1,507 s each on 32 vCPUs (AMD EPYC).", "RPBE phonons and phonon-limited resistivity, in the DFT code, 2 runs (8 atoms): 911 to 1,414 s each on 32 vCPUs (AMD EPYC)."]}